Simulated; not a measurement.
{"title": "Selective deposition: binding and first reactions of MoO₂Cl₂ [dichlorodioxomolybdenum] on Ge(100)-(2×1), with one H on each dimer atom", "notation": "A star marks what is bound to the surface. ·H marks a molecule or ligand that has taken up a hydrogen.", "series": [{"series": "Selective deposition: MoO₂Cl₂ [dichlorodioxomolybdenum] on each surface", "what_changes": "the surface"}, {"series": "Selective deposition: each precursor on Ge(100)-(2×1), with one H on each dimer atom", "what_changes": "the precursor"}], "method": {"slab": "The slab was cut from the bulk crystal, with 7 atomic layers and an H-capped back. The lowest 2 layers and their H are held. For this record DFT relaxed all but the 32 held atoms of the slab's 80 (Ge₅₆H₂₄), in a periodic cell of 11.31 by 11.31 Å at 90° (1.28 nm²) that is 30 Å high.", "dft": "Plane-wave PAW DFT, with a cutoff of 540 eV (around which the plane waves fade out), a 2×2 mesh of k-points shifted from Γ by 0.5 and 0.5 of a step, Gaussian smearing of 0.01 eV and a dipole correction. Each gas is one molecule in a box, at the same cutoff. Structures were converged on r²SCAN+rVV10's own forces, to 0.03 eV/Å unless a doubt says otherwise, by our optimiser, in which a learned potential only chooses the next point. Each energy is then a single point with a search for lower electronic states, magnetic ones included. The values in HSE06-D3(BJ), optB88-vdW and rev-vdW-DF2 are such single points on r²SCAN+rVV10's structures, and not those methods' own minima or saddles. ωB97M-V was run only where r²SCAN+rVV10 gives the slab a gap of over 1.2 eV in all the states concerned.", "search_for_poses": "Poses of the whole molecule were proposed by the learned potential PET-MAD-S 1.6.0 and another learned potential, from 208 starts and by brief heating. DFT relaxed 6 of the lowest. The bound state is the lowest that stayed whole, of those and of the reactions' own starts, and a lower one may exist.", "search_for_reactions": "The sorts of reaction were chosen by rule, from the molecule's groups and the face's sites. Each was searched with the potential PET-MAD (PET-MAD-S 1.6, learned from r²SCAN without spin), with D3(BJ) added, from many docked starts at a few sites of each kind and from the lowest poses, by climbing from half-made bonds and by driving them. A second search with a learned potential proposed further paths. DFT followed the likeliest paths of the likeliest sorts, going by their tops and by how firmly their products are held. A product is its own path's, and a lower one may lie at another site. A saddle has a negative curvature in DFT, and was followed down on both sides. No barrier was searched for between the gas, the bound state and a path's own start. A lower path, or another reaction altogether, may exist.", "warnings": "The optimiser's points go through the program's interface for dynamics, which can warn of a trajectory's energy whenever the search jumps to an unrelated structure. A real change of electronic state at a given structure shows against its single point, and is then listed as a doubt.", "states": "All of these are r²SCAN+rVV10's, unless a key names another method. An atom's number is its place in the cell, and a bonded neighbour is any atom within about 1.3 times the sum of the covalent radii, which at a saddle can be a mere contact. Energies count from the surface before the step, with any arriving gas far away. An imaginary wavenumber is from DFT's curvature along a direction that the optimiser's model gave, so its size is a lower limit. Bader's charges are left out where their basins were doubtful, and on a slab with covalent bonds between like atoms, where their signs can mislead. Löwdin's are on another scale, and are too positive by the electrons that their orbitals miss, as their mean shows. Atoms' moments are Hirshfeld's. A slab's gap and edges are those of the whole thin slab at its k-points, surface states and underside included, so they aren't the material's own. Those points omit Γ, so they can overstate even the slab's gap, and serve only to compare states. Where a molecule has no bound empty level, its LUMO is a state of its box. The dipole is the whole cell's, and is positive where its positive end is on top. Lists of vibrations hold the other atoms still, and so can give a smaller imaginary one. Positions are those of the molecule and the atoms that hold it, with the vacuum along +z."}, "known_errors": ["This method's transition states missed our check against measurements: r²SCAN+rVV10 put 18 of 19, mostly of small molecules on silicon and metals, lower against the gas than experiments do, and was off by 0.38 eV on average (76% of their mean size, or 3.7 decades in a rate at 250 °C), and rev-vdW-DF2 by 0.30 eV (59%). A second check judged r²SCAN+rVV10's mean errors by pass marks that we fixed beforehand. Its measurements are mostly of small molecules, and its desorptions mostly of weakly bound ones, near 200 K. The 55 free-energy barriers to desorption from metals were 22% off, mostly too high, which passes, but is no better than guessing one value for all (rev-vdW-DF2 was 30% off, mostly too low, and misses). Without Au and Ag r²SCAN+rVV10's error is 32%, which would miss. The 31 on bare oxides and graphite were 18% off, which passes (rev-vdW-DF2 was 29% off, and misses). The 20 prefactors of desorption were 1.5 decades off, mostly too high, which only just passes, but is no better than guessing one value for all. The 16 free-energy barriers to a first reaction on metals were 26% off, mostly too low, which misses (rev-vdW-DF2 was 26% off, mostly too low, and misses). The 14 free-energy barriers to a layer's decomposition on metals were 51% off, mostly too high, which misses, and is no better than guessing one value for all (rev-vdW-DF2 was 50% off, and misses). The worst was four times too high, in a perfect layer that left its fragments no free site, and 3 more layers gave no value. The 10 chances that a precursor reacts at a collision were 4.2 decades off, too high in 8, which misses, and is no better than guessing one value for all (rev-vdW-DF2 was 4.0 decades off, too high in 8, and misses). About half of those references are our estimates from the dose that saturates a face, whereas the calculation is for its best site. The 12 chances that H₂ or CH₄ reacts at a collision with a metal were 1.6 decades off, too high in 12, which passes (rev-vdW-DF2 was 1.0 decades off, too high in 10, and passes). The 43 full layers' densities were 27% off, which misses. On metals the outcome was right for 42 of 43 molecules that react on heating, and 18 of 27 that leave whole, which misses. Another 5 of its slowest cases hadn't ended. No rate was checked for a precursor of Mo, Ru or Hf, on a native oxide, or for any precursor on a layer.", "In r²SCAN+rVV10, 39 bound states moved by 0.02 eV on average (1% of the binding), and by 0.2 eV at most. The tops of 34 fastest reactions moved by 0.11 eV (11% of the barrier): four were lower by 0.1 to 0.5 eV, and three were higher, the worst by 0.8 and 1.2 eV. Once a slower reaction's top fell by 0.5 eV, which made it the fastest. Both searches share their potentials and their rules for sites, so they can miss the same path.", "Outside the rates, energies are electronic ones, extrapolated to no smearing, with no zero-point, thermal or entropy terms and no spin–orbit coupling. They hold for this slab and coverage, and the slab's size wasn't varied for this case.", "The face is one ideal slab, without steps, defects or impurities other than any that its description names, and it carries one such molecule in each cell.", "These are calculated steps on ideal slabs, and no forecast of whether or where a film grows, even where the methods agree. A rule that we built on such steps called 22 of 50 published cases of selective deposition rightly (44%), where always saying “no selectivity” gets 25.", "Our H-terminated Ge(100) is taken to keep all its H, but a dimer's loss of H₂ costs only 1.3 eV on average in r²SCAN+rVV10. So a hot face has some bare dimers, whose reactions are left out, and can outweigh those that are given."], "binding": {"value": {"quantity": "adsorption energy, which is negative where it binds. With its sign turned it's the barrier to desorption, if none lies in the way of adsorption", "eV": {"r²SCAN+rVV10": -0.47, "HSE06-D3(BJ)": -0.67, "optB88-vdW": -0.53, "rev-vdW-DF2": -0.38}, "agreement": "The slab's 4 methods with dispersion agree on the sign, and span 0.29 eV, or 62% of r²SCAN+rVV10's value."}, "relaxed_poses_above_the_lowest_in_r²SCAN+rVV10_eV": "0.00 (it reacted), 0.03, 0.03, 0.04, 0.13, 0.17. These are the relaxations' own energies, before any search for a lower magnetic state.", "held_by": "no bond or hydrogen bond, going by distances", "shortest_distances_Å": {"its Mo to the face's H": 2.6}, "states": {"the surface alone": {"bonded_neighbours_Å": {"H77": "Ge53 1.54", "H80": "Ge56 1.54"}, "loewdin_charges_e": {"H77": -0.02, "H80": -0.02, "mean of all atoms": 0.03}, "gap_eV": {"r²SCAN+rVV10": 1.39, "HSE06-D3(BJ)": 1.79}, "band_edges_from_the_vacuum_eV": {"r²SCAN+rVV10": {"highest_filled": -4.93, "lowest_empty": -3.54}, "HSE06-D3(BJ)": {"highest_filled": -5.11, "lowest_empty": -3.32}}, "dipole_e_Å": -0.01}, "the free molecule": {"bonded_neighbours_Å": {"Mo81": "O83 1.68, O82 1.68, Cl85 2.25, Cl84 2.25"}, "loewdin_charges_e": {"Mo81": 1.56, "mean of all atoms": 0.04}, "homo_lumo_gap_eV": {"r²SCAN+rVV10": 4.18, "HSE06-D3(BJ)": 5.28}}, "the bound molecule": {"bonded_neighbours_Å": {"H77": "Ge53 1.55", "H80": "Ge56 1.54", "Mo81": "O83 1.67, O82 1.69, Cl85 2.25, Cl84 2.26"}, "loewdin_charges_e": {"H77": -0.09, "H80": -0.04, "Mo81": 1.54, "mean of all atoms": 0.03}, "gap_eV": {"r²SCAN+rVV10": 0.56, "HSE06-D3(BJ)": 0.99}, "dipole_e_Å": -0.08}}, "vibrations": {"method": "r²SCAN+rVV10, harmonic, with imaginary wavenumbers written as negative", "moving_atoms": "Cl2MoO2", "zero_point_energy_less_the_reactants_eV": 0.01, "wavenumbers_per_cm": [1019, 979, 444, 422, 343, 240, 208, 177, 116, 76, 65, 47, 34, 23, 14]}, "positions_Å": "Ge53 -0.56 6.22 15.21; Ge56 3.40 2.27 15.25; H77 -0.23 5.89 16.69; H80 3.07 2.60 16.71; Mo81 1.85 4.97 17.95; O82 2.51 5.43 16.47; O83 3.12 4.38 18.87; Cl84 0.33 3.30 17.76; Cl85 1.10 6.79 19.06"}, "reactions": [{"sort": "a swap of its Cl for the hydrogen of the face's Ge–H", "equation": "Ge–H* + MoO₂Cl₂ → Ge–Cl* + MoHO₂Cl", "reacting_bonds": {"where_the_path's_search_began": "at a GeH bonded to three Ge", "bonds_to_form": ["Ge50–Cl85", "Mo81–H74"], "bonds_to_break": ["Ge50–H74"], "bonds_free_to_break_or_stay": ["Mo81–Cl85"]}, "outcome": "One saddle was found on the path.", "clusters": "A value “on a cluster” is the slab's in HSE06-D3(BJ), plus the named method's less HSE06-D3(BJ)'s on H10Cl2Ge4MoO2, which is cut from each structure around the reacting atoms, with H on its 8 cut bonds. A gas is its own cluster. Those runs are the DFT code's, all-electron and scalar-relativistic, with the functionals in x2c-TZVPPall with added diffuse functions, and with no counterpoise correction. CCSD(T) is on restricted Hartree–Fock orbitals, with a frozen core and frozen natural orbitals, in x2c-TZVPPall, and MP2 adds the step to x2c-QZVPPall with diffuse functions, without extrapolating. Whatever the cluster leaves out, such as most of a molecule's binding by dispersion, stays the hybrid's. As a test of the cut, the change from r²SCAN+rVV10 to HSE06-D3(BJ) in the barrier differs by 0.02 eV between cluster and slab, or 3% of that value.", "values": [{"quantity": "barrier, from the bound molecule to the highest saddle", "eV": {"r²SCAN+rVV10": 0.89, "HSE06-D3(BJ)": 0.84, "optB88-vdW": 0.78, "rev-vdW-DF2": 0.76}, "agreement": "The slab's 4 methods with dispersion span 0.13 eV, or 15% of r²SCAN+rVV10's value."}, {"quantity": "energy of the highest saddle, from the reactants apart", "eV": {"r²SCAN+rVV10": 0.41, "HSE06-D3(BJ)": 0.16, "optB88-vdW": 0.24, "rev-vdW-DF2": 0.38, "ωB97M-V on a cluster": 0.3}, "agreement": "The slab's 4 methods with dispersion agree on the sign, and span 0.25 eV, or 61% of r²SCAN+rVV10's value."}, {"quantity": "reaction energy with all the products on the surface, from the reactants apart", "eV": {"r²SCAN+rVV10": 0.18, "HSE06-D3(BJ)": -0.13, "optB88-vdW": 0.06, "rev-vdW-DF2": 0.21, "ωB97M-V on a cluster": -0.15}, "agreement": "The slab's 4 methods with dispersion disagree on the sign, and span 0.34 eV, or 189% of r²SCAN+rVV10's value. ωB97M-V on a cluster has the opposite sign to r²SCAN+rVV10."}, {"quantity": "reaction energy with the by-product in the gas, from the reactants apart", "eV": {"r²SCAN+rVV10": 0.69, "HSE06-D3(BJ)": 0.55, "optB88-vdW": 0.58, "rev-vdW-DF2": 0.61, "ωB97M-V on a cluster": 0.47}, "agreement": "The slab's 4 methods with dispersion agree on the sign, and span 0.14 eV, or 20% of r²SCAN+rVV10's value."}, {"quantity": "desorption energy of the by-product, which includes the surface's relaxation afterwards, with no barrier searched for", "eV": {"r²SCAN+rVV10": 0.51, "HSE06-D3(BJ)": 0.67, "optB88-vdW": 0.52, "rev-vdW-DF2": 0.4, "ωB97M-V on a cluster": 0.62}, "agreement": "The slab's 4 methods with dispersion agree on the sign, and span 0.27 eV, or 53% of r²SCAN+rVV10's value."}], "notes": ["CCSD(T) on a cluster gave no energy for the arriving gas and the leaving gas. Its T₁ diagnostic of 0.025 is too large for one reference to be trusted."], "states": [{"state": "the path's start", "is": "a minimum", "energy_eV": -0.43, "lengths_Å": {"Ge50–Cl85": 4.43, "Mo81–H74": 2.93, "Ge50–H74": 1.54, "Mo81–Cl85": 2.25}, "bonded_neighbours_Å": {"Ge50": "H74 1.54, Ge47 2.45, Ge42 2.45, Ge53 2.49", "H74": "Ge50 1.54", "Mo81": "O83 1.68, O82 1.69, Cl84 2.25, Cl85 2.25", "Cl85": "Mo81 2.25"}, "loewdin_charges_e": {"Ge50": 0.1, "H74": -0.05, "Mo81": 1.54, "Cl85": -0.26, "mean of all atoms": 0.03}, "gap_eV": {"r²SCAN+rVV10": 0.33, "HSE06-D3(BJ)": 0.73}, "dipole_e_Å": 0.07}, {"state": "the saddle", "is": "a saddle", "energy_eV": 0.41, "lengths_Å": {"Ge50–Cl85": 2.56, "Mo81–H74": 1.8, "Ge50–H74": 1.93, "Mo81–Cl85": 2.49}, "angles_deg": {"H74–Ge50–Cl85": 66, "Mo81–Cl85–Ge50": 84, "Ge50–H74–Mo81": 131, "Cl85–Mo81–H74": 69}, "imaginary_wavenumber_per_cm": 87, "bonded_neighbours_Å": {"Ge50": "H74 1.93, Ge47 2.46, Ge42 2.48, Ge53 2.53, Cl85 2.56", "H74": "Mo81 1.80, Ge50 1.93", "Mo81": "O83 1.68, O82 1.70, H74 1.80, Cl84 2.30, Cl85 2.49", "Cl85": "Mo81 2.49, Ge50 2.56"}, "loewdin_charges_e": {"Ge50": 0.26, "H74": -0.17, "Mo81": 1.47, "Cl85": -0.3, "mean of all atoms": 0.03}, "gap_eV": {"r²SCAN+rVV10": 1.08, "HSE06-D3(BJ)": 1.48}, "dipole_e_Å": -0.51}, {"state": "the path's end", "is": "a minimum", "energy_eV": 0.18, "lengths_Å": {"Ge50–Cl85": 2.31, "Mo81–H74": 1.72, "Ge50–H74": 3.02, "Mo81–Cl85": 2.64}, "bonded_neighbours_Å": {"Ge50": "Cl85 2.31, Ge47 2.45, Ge42 2.45, Ge53 2.50", "H74": "Mo81 1.72", "Mo81": "O83 1.68, O82 1.70, H74 1.72, Cl84 2.31, Cl85 2.64", "Cl85": "Ge50 2.31, Mo81 2.64"}, "loewdin_charges_e": {"Ge50": 0.25, "H74": -0.21, "Mo81": 1.45, "Cl85": -0.21, "mean of all atoms": 0.03}, "gap_eV": {"r²SCAN+rVV10": 1.4, "HSE06-D3(BJ)": 1.79}, "dipole_e_Å": -0.51}, {"state": "the surface after the step", "is": "a minimum", "lengths_Å": {"Ge50–Cl85": 2.19}, "bonded_neighbours_Å": {"Ge50": "Cl85 2.19, Ge47 2.45, Ge42 2.45, Ge53 2.51", "Cl85": "Ge50 2.19"}, "loewdin_charges_e": {"Ge50": 0.31, "Cl85": -0.27, "mean of all atoms": 0.03}, "gap_eV": {"r²SCAN+rVV10": 1.4, "HSE06-D3(BJ)": 1.8}, "band_edges_from_the_vacuum_eV": {"r²SCAN+rVV10": {"highest_filled": -5.23, "lowest_empty": -3.83}, "HSE06-D3(BJ)": {"highest_filled": -5.42, "lowest_empty": -3.63}}, "dipole_e_Å": -0.23}, {"state": "the leaving gas", "is": "a molecule of MoHO₂Cl", "lengths_Å": {"Mo81–H74": 1.71}, "bonded_neighbours_Å": {"H74": "Mo81 1.71", "Mo81": "O83 1.68, O82 1.68, H74 1.71, Cl84 2.25"}, "loewdin_charges_e": {"H74": -0.2, "Mo81": 1.5, "mean of all atoms": 0.04}, "homo_lumo_gap_eV": {"r²SCAN+rVV10": 4.02, "HSE06-D3(BJ)": 5.2}}], "vibrations_at_its_top": {"method": "r²SCAN+rVV10, harmonic, with imaginary wavenumbers written as negative", "moving_atoms": "HCl2GeMoO2", "zero_point_energy_less_the_reactants_eV": -0.01, "wavenumbers_per_cm": [1489, 1009, 984, 952, 669, 404, 343, 271, 232, 213, 201, 194, 173, 154, 115, 73, 66, 44, 40, 16, -83]}, "positions_Å": {"the saddle": "Ge42 7.11 6.96 14.02; Ge47 10.01 9.85 13.99; Ge50 9.09 7.92 15.19; Ge53 10.85 6.10 15.21; H74 7.83 8.98 16.20; Mo81 8.10 10.09 17.58; O82 8.18 11.38 16.47; O83 6.51 9.90 18.11; Cl84 9.33 10.76 19.40; Cl85 9.68 8.18 17.67", "the surface after the step": "Ge42 7.13 6.98 13.99; Ge47 9.99 9.84 13.99; Ge50 9.03 7.94 15.20; Ge53 10.80 6.17 15.26; Cl85 8.48 8.49 17.25"}}, {"sort": "addition of the face's Ge–H to its oxo ligand", "equation": "Ge–H* + MoO₂Cl₂ → Ge–(MoO₂Cl₂·H)*", "reacting_bonds": {"where_the_path's_search_began": "at a GeH bonded to three Ge, with that group's own hydrogen", "bonds_to_form": ["H75–Mo81", "O82–Ge51"], "bonds_to_break": ["Ge51–H75"]}, "outcome": "One saddle was found on the path.", "values": [{"quantity": "barrier, from the bound molecule to the highest saddle", "eV": {"r²SCAN+rVV10": 0.8, "HSE06-D3(BJ)": 0.79, "optB88-vdW": 0.72, "rev-vdW-DF2": 0.71}, "agreement": "The slab's 4 methods with dispersion span 0.09 eV, or 11% of r²SCAN+rVV10's value."}, {"quantity": "energy of the highest saddle, from the reactants apart", "eV": {"r²SCAN+rVV10": 0.33, "HSE06-D3(BJ)": 0.12, "optB88-vdW": 0.19, "rev-vdW-DF2": 0.33}, "agreement": "The slab's 4 methods with dispersion agree on the sign, and span 0.21 eV, or 64% of r²SCAN+rVV10's value."}, {"quantity": "reaction energy with all the products on the surface, from the reactants apart", "eV": {"r²SCAN+rVV10": -0.21, "HSE06-D3(BJ)": -0.45, "optB88-vdW": -0.28, "rev-vdW-DF2": -0.13}, "agreement": "The slab's 4 methods with dispersion agree on the sign, and span 0.32 eV, or 152% of r²SCAN+rVV10's value."}], "states": [{"state": "the saddle", "is": "a saddle", "energy_eV": 0.33, "lengths_Å": {"H75–Mo81": 1.78, "O82–Ge51": 2.15, "Ge51–H75": 1.86}, "angles_deg": {"Ge51–H75–Mo81": 109, "H75–Ge51–O82": 71}, "imaginary_wavenumber_per_cm": 110, "bonded_neighbours_Å": {"Ge51": "H75 1.86, O82 2.15, Ge43 2.44, Ge44 2.48, Ge56 2.55", "H75": "Mo81 1.78, Ge51 1.86", "Mo81": "O83 1.68, O82 1.77, H75 1.78, Cl84 2.29, Cl85 2.36", "O82": "Mo81 1.77, Ge51 2.15"}, "loewdin_charges_e": {"Ge51": 0.33, "H75": -0.1, "Mo81": 1.47, "O82": -0.55, "mean of all atoms": 0.03}, "gap_eV": {"r²SCAN+rVV10": 0.91, "HSE06-D3(BJ)": 1.39}, "dipole_e_Å": -0.47}, {"state": "the path's end", "is": "a minimum", "energy_eV": -0.21, "lengths_Å": {"H75–Mo81": 1.7, "O82–Ge51": 1.83, "Ge51–H75": 3.07}, "bonded_neighbours_Å": {"Ge51": "O82 1.83, Ge43 2.44, Ge44 2.45, Ge56 2.50", "H75": "Mo81 1.70", "Mo81": "O83 1.67, O82 1.83, H75 1.70, Cl84 2.30, Cl85 2.31", "O82": "Ge51 1.83, Mo81 1.83"}, "loewdin_charges_e": {"Ge51": 0.46, "H75": -0.17, "Mo81": 1.45, "O82": -0.59, "mean of all atoms": 0.03}, "gap_eV": {"r²SCAN+rVV10": 0.82, "HSE06-D3(BJ)": 1.31}, "dipole_e_Å": -0.57}]}, {"sort": "exchange of its Cl with the face's Ge–H", "equation": "Ge–H* + MoO₂Cl₂ → Ge–MoO₂Cl* + HCl", "reacting_bonds": {"where_the_path's_search_began": "at a GeH bonded to three Ge, with that group's own hydrogen", "bonds_to_form": ["H74–Cl84", "Mo81–Ge50"], "bonds_to_break": ["Ge50–H74"], "bonds_free_to_break_or_stay": ["Mo81–Cl84"]}, "outcome": "One saddle was found on the path.", "clusters": "A value “on a cluster” is the slab's in HSE06-D3(BJ), plus the named method's less HSE06-D3(BJ)'s on H10Cl2Ge4MoO2, which is cut from each structure around the reacting atoms, with H on its 8 cut bonds. A gas is its own cluster. Those runs are the DFT code's, all-electron and scalar-relativistic, with the functionals in x2c-TZVPPall with added diffuse functions, and with no counterpoise correction. CCSD(T) is on restricted Hartree–Fock orbitals, with a frozen core and frozen natural orbitals, in x2c-TZVPPall, and MP2 adds the step to x2c-QZVPPall with diffuse functions, without extrapolating. Whatever the cluster leaves out, such as most of a molecule's binding by dispersion, stays the hybrid's. As a test of the cut, the change from r²SCAN+rVV10 to HSE06-D3(BJ) in the barrier differs by 0.06 eV between cluster and slab, or 6% of that value.", "values": [{"quantity": "barrier, from the bound molecule to the highest saddle", "eV": {"r²SCAN+rVV10": 1.11, "HSE06-D3(BJ)": 1.07, "optB88-vdW": 1.11, "rev-vdW-DF2": 1.05}, "agreement": "The slab's 4 methods with dispersion span 0.06 eV, or 5% of r²SCAN+rVV10's value."}, {"quantity": "energy of the highest saddle, from the reactants apart", "eV": {"r²SCAN+rVV10": 0.64, "HSE06-D3(BJ)": 0.39, "optB88-vdW": 0.58, "rev-vdW-DF2": 0.67, "ωB97M-V on a cluster": 0.67}, "agreement": "The slab's 4 methods with dispersion agree on the sign, and span 0.28 eV, or 44% of r²SCAN+rVV10's value."}, {"quantity": "reaction energy with all the products on the surface, from the reactants apart", "eV": {"r²SCAN+rVV10": 0.18, "HSE06-D3(BJ)": -0.15, "optB88-vdW": 0.07, "rev-vdW-DF2": 0.21, "ωB97M-V on a cluster": -0.07}, "agreement": "The slab's 4 methods with dispersion disagree on the sign, and span 0.36 eV, or 200% of r²SCAN+rVV10's value. ωB97M-V on a cluster has the opposite sign to r²SCAN+rVV10."}, {"quantity": "reaction energy with the by-product in the gas, from the reactants apart", "eV": {"r²SCAN+rVV10": 0.44, "HSE06-D3(BJ)": 0.1, "optB88-vdW": 0.31, "rev-vdW-DF2": 0.4, "ωB97M-V on a cluster": 0.19}, "agreement": "The slab's 4 methods with dispersion agree on the sign, and span 0.34 eV, or 77% of r²SCAN+rVV10's value."}, {"quantity": "desorption energy of the by-product, which includes the surface's relaxation afterwards, with no barrier searched for", "eV": {"r²SCAN+rVV10": 0.25, "HSE06-D3(BJ)": 0.25, "optB88-vdW": 0.24, "rev-vdW-DF2": 0.19, "ωB97M-V on a cluster": 0.25}, "agreement": "The slab's 4 methods with dispersion agree on the sign, and span 0.06 eV, or 24% of r²SCAN+rVV10's value."}], "notes": ["CCSD(T) on a cluster gave no energy for the arriving gas. Its T₁ diagnostic of 0.025 is too large for one reference to be trusted."], "states": [{"state": "the saddle", "is": "a saddle", "energy_eV": 0.64, "lengths_Å": {"H74–Cl84": 1.53, "Mo81–Ge50": 2.74, "Ge50–H74": 1.93, "Mo81–Cl84": 2.63}, "angles_deg": {"Ge50–H74–Cl84": 159, "Mo81–Cl84–H74": 52, "H74–Ge50–Mo81": 49, "Cl84–Mo81–Ge50": 78}, "imaginary_wavenumber_per_cm": 399, "bonded_neighbours_Å": {"Ge50": "H74 1.93, Ge47 2.44, Ge42 2.47, Ge53 2.51, Mo81 2.74", "H74": "Cl84 1.53, Ge50 1.93, Mo81 2.07", "Mo81": "O83 1.68, O82 1.71, H74 2.07, Cl85 2.28, Cl84 2.63, Ge50 2.74", "Cl84": "H74 1.53, Mo81 2.63"}, "loewdin_charges_e": {"Ge50": -0.07, "H74": 0.13, "Mo81": 1.43, "Cl84": -0.24, "mean of all atoms": 0.03}, "gap_eV": {"r²SCAN+rVV10": 1.07, "HSE06-D3(BJ)": 1.56}, "dipole_e_Å": -0.36}, {"state": "the path's end", "is": "a minimum", "energy_eV": 0.18, "lengths_Å": {"H74–Cl84": 1.29, "Mo81–Ge50": 2.58, "Ge50–H74": 3.46, "Mo81–Cl84": 3.27}, "bonded_neighbours_Å": {"Ge50": "Ge47 2.45, Ge42 2.48, Ge53 2.50, Mo81 2.58", "H74": "Cl84 1.29", "Mo81": "O83 1.68, O82 1.69, Cl85 2.27, Ge50 2.58", "Cl84": "H74 1.29"}, "loewdin_charges_e": {"Ge50": -0.18, "H74": 0.27, "Mo81": 1.41, "Cl84": -0.14, "mean of all atoms": 0.03}, "gap_eV": {"r²SCAN+rVV10": 0.97, "HSE06-D3(BJ)": 1.43}, "dipole_e_Å": -0.27}, {"state": "the surface after the step", "is": "a minimum", "lengths_Å": {"Mo81–Ge50": 2.57}, "bonded_neighbours_Å": {"Ge50": "Ge47 2.45, Ge42 2.48, Ge53 2.50, Mo81 2.57", "Mo81": "O83 1.68, O82 1.69, Cl85 2.27, Ge50 2.57"}, "loewdin_charges_e": {"Ge50": -0.2, "Mo81": 1.42, "mean of all atoms": 0.03}, "gap_eV": {"r²SCAN+rVV10": 0.87, "HSE06-D3(BJ)": 1.31}, "band_edges_from_the_vacuum_eV": {"r²SCAN+rVV10": {"highest_filled": -5.42, "lowest_empty": -4.55}, "HSE06-D3(BJ)": {"highest_filled": -5.6, "lowest_empty": -4.28}}, "dipole_e_Å": -0.35}]}, {"sort": "a reaction in which the face's Ge–Ge bond parts", "equation": "MoO₂Cl₂ → MoO₂Cl₂*, with new covalent bonds", "reacting_bonds": {"where_the_path's_search_began": "as in a pose that reacted while it was relaxed", "bonds_to_form": ["O82–Ge52"], "bonds_to_break": ["Ge49–Ge52"], "pairs_that_the_search_drew_together": ["Mo81–Ge49"]}, "outcome": "One saddle was found on the path. The product has a lower form, which a learned potential found and DFT relaxed, and the way to it wasn't calculated. The reaction energy is that form's.", "values": [{"quantity": "barrier, from the bound molecule to the highest saddle", "eV": {"r²SCAN+rVV10": 1.36, "HSE06-D3(BJ)": 1.38, "optB88-vdW": 1.21, "rev-vdW-DF2": 1.22}, "agreement": "The slab's 4 methods with dispersion span 0.17 eV, or 12% of r²SCAN+rVV10's value."}, {"quantity": "energy of the highest saddle, from the reactants apart", "eV": {"r²SCAN+rVV10": 0.89, "HSE06-D3(BJ)": 0.71, "optB88-vdW": 0.68, "rev-vdW-DF2": 0.84}, "agreement": "The slab's 4 methods with dispersion agree on the sign, and span 0.21 eV, or 24% of r²SCAN+rVV10's value."}, {"quantity": "reaction energy with all the products on the surface, from the reactants apart", "eV": {"r²SCAN+rVV10": -0.5, "HSE06-D3(BJ)": -0.75, "optB88-vdW": -0.56, "rev-vdW-DF2": -0.38}, "agreement": "The slab's 4 methods with dispersion agree on the sign, and span 0.37 eV, or 74% of r²SCAN+rVV10's value."}], "notes": ["In optB88-vdW the atoms' moments differ much from r²SCAN+rVV10's in the saddle.", "In rev-vdW-DF2 the atoms' moments differ much from r²SCAN+rVV10's in the saddle."], "states": [{"state": "the saddle", "is": "a saddle", "energy_eV": 0.89, "lengths_Å": {"O82–Ge52": 1.97, "Ge49–Ge52": 3.15, "Mo81–Ge49": 3.84}, "angles_deg": {"Ge49–Ge52–O82": 62}, "imaginary_wavenumber_per_cm": 125, "bonded_neighbours_Å": {"Ge49": "H73 1.55, Ge41 2.43, Ge42 2.44", "Ge52": "H76 1.55, O82 1.97, Ge45 2.43, Ge44 2.48", "Mo81": "O83 1.67, O82 1.81, Cl84 2.27, Cl85 2.27", "O82": "Mo81 1.81, Ge52 1.97"}, "loewdin_charges_e": {"Ge49": 0.12, "Ge52": 0.39, "Mo81": 1.46, "O82": -0.6, "mean of all atoms": 0.03}, "moments_muB": {"cell": 0.0, "Mo81": 0.52, "Ge49": -0.29}, "gap_eV": {"r²SCAN+rVV10": 0.74, "HSE06-D3(BJ)": 1.07}, "dipole_e_Å": -0.26}, {"state": "the settled product", "bonded_neighbours_Å": {"Ge49": "H73 1.54, Ge41 2.45, Ge42 2.45, Mo81 2.64", "Ge52": "H76 1.54, O82 1.84, Ge44 2.43, Ge45 2.44", "Mo81": "O83 1.67, O82 1.81, Cl85 2.31, Cl84 2.35, Ge49 2.64", "O82": "Mo81 1.81, Ge52 1.84"}, "loewdin_charges_e": {"Ge49": -0.01, "Ge52": 0.53, "Mo81": 1.43, "O82": -0.6, "mean of all atoms": 0.03}, "gap_eV": {"r²SCAN+rVV10": 0.64, "HSE06-D3(BJ)": 1.21}, "dipole_e_Å": -0.52}]}, {"sort": "scission of its Mo–Cl bond", "equation": "MoO₂Cl₂ → MoO₂Cl* + Cl*", "outcome": "All the structures that it had calculated, on any proposed path, were then linked to their near neighbours. The top that is given is the highest structure on the lowest such chain from the whole molecule to a product of this sort, perhaps at another site. That product lies at about +0.1 eV in r²SCAN+rVV10, but the products that are given are the first search's. Any doubts or notes on a saddle or a path are the first search's. The product has a lower form, which a learned potential found and DFT relaxed, and the way to it wasn't calculated. The reaction energy is that form's.", "doubts": ["Its top is the highest structure on the lowest way through all that DFT's search calculated, and may be no true saddle."], "values": [{"quantity": "barrier, from the bound molecule to the approximate top", "eV": {"r²SCAN+rVV10": 1.4, "HSE06-D3(BJ)": 1.45, "optB88-vdW": 1.2, "rev-vdW-DF2": 1.21}, "agreement": "The slab's 4 methods with dispersion span 0.25 eV, or 18% of r²SCAN+rVV10's value."}, {"quantity": "energy of the approximate top, from the reactants apart", "eV": {"r²SCAN+rVV10": 0.93, "HSE06-D3(BJ)": 0.78, "optB88-vdW": 0.66, "rev-vdW-DF2": 0.83}, "agreement": "The slab's 4 methods with dispersion agree on the sign, and span 0.27 eV, or 29% of r²SCAN+rVV10's value."}, {"quantity": "reaction energy with all the products on the surface, from the reactants apart", "eV": {"r²SCAN+rVV10": 0.06, "HSE06-D3(BJ)": -0.22, "optB88-vdW": -0.07, "rev-vdW-DF2": 0.1}, "agreement": "The slab's 4 methods with dispersion disagree on the sign, and span 0.32 eV, about a value near zero."}], "states": [{"state": "the approximate top", "lengths_Å": {"Mo81–Ge49": 2.86, "Cl85–Ge52": 3.69, "Mo81–Cl85": 2.37, "Ge49–Ge52": 3.38}, "bonded_neighbours_Å": {"Ge49": "H73 1.55, Ge42 2.45, Ge41 2.45, Mo81 2.86", "Ge52": "H76 1.54, Ge45 2.43, Ge44 2.44", "Mo81": "O83 1.68, O82 1.71, Cl84 2.28, Cl85 2.37, Ge49 2.86", "Cl85": "Mo81 2.37"}, "loewdin_charges_e": {"Ge49": -0.07, "Ge52": 0.32, "Mo81": 1.46, "Cl85": -0.38, "mean of all atoms": 0.03}, "gap_eV": {"r²SCAN+rVV10": 0.75, "HSE06-D3(BJ)": 1.14}, "dipole_e_Å": -0.64}, {"state": "the settled product", "bonded_neighbours_Å": {"Ge49": "H73 1.54, Cl85 2.21, Ge42 2.43, Ge41 2.43", "Ge52": "H76 1.55, Ge44 2.44, Ge45 2.46, Mo81 2.61", "Mo81": "O83 1.68, O82 1.68, Cl84 2.27, Ge52 2.61", "Cl85": "Ge49 2.21"}, "loewdin_charges_e": {"Ge49": 0.38, "Ge52": -0.13, "Mo81": 1.43, "Cl85": -0.27, "mean of all atoms": 0.03}, "gap_eV": {"r²SCAN+rVV10": 1.09, "HSE06-D3(BJ)": 1.56}, "dipole_e_Å": -0.47}]}], "rates": {"about": "Rates are by transition-state theory, from each named method's energies on r²SCAN+rVV10's structures, with a value for each temperature. The spread is the range of the methods' logarithms. rev-vdW-DF2 and optB88-vdW are close kin, so their agreement shows little. Gases are ideal, with their translation, rigid rotation, symmetry number and spin. Calculated vibrations are r²SCAN+rVV10's harmonic ones, of the whole molecule and of the surface's light atoms that it engages. A small imaginary one counts as real, and any under 50 cm⁻¹ is raised to that. Estimated vibrations come from a rule of ours, which turns a gas's rigid motions into soft vibrations and is fitted to calculated ones, so their prefactors are only typical ones. On 919 calculated states, most of them outside that fit, it misses the free energy's thermal part by 12% on average (about 13-fold in a rate at 280 °C), and by far more with bulky ligands, so it's shifted to match a like calculated state where there is one. Every site is taken to cover 0.2 nm², to match the calculated one, to ignore its neighbours and to trap each molecule that strikes it while it's empty. Desorption follows from that by detailed balance. “At once” marks a constant over kT/h, about 10¹³ s⁻¹, where this theory fails and no spread is given. A reaction's rate is how fast an unreacted site is converted for good, if that were its only reaction. A product can fall back until its by-product leaves, or until a further step uses it up, which is assumed to take a second. Only the time that a site spends unreacted is counted, so a rate can exceed that step's. The rate includes the wait for a molecule, so it can't exceed the collisions, and methods that all reach that limit may still differ on the barrier. Tunnelling, other conformers and a weakly bound molecule's free gliding are left out, so the spread isn't the whole error. These are single steps on an ideal face, and not rates of growth.", "celsius": [150, 250, 350, 450], "gas_pressure_Pa": 10, "log10_collisions_with_a_site_per_second": [4.3, 4.2, 4.2, 4.1], "the_whole_molecule": {"vibrations": "calculated", "entropy_of_adsorption_J_per_mol_K_at_250_C_and_1_bar": -162, "desorption": {"log10_prefactor_per_second_at_250_C": 16.5, "arrhenius_activation_energy_eV_at_250_C": {"r²SCAN+rVV10": 0.36, "optB88-vdW": 0.42, "HSE06-D3(BJ)": 0.56}, "log10_rate_constant_per_second": {"r²SCAN+rVV10": [12.1, 13.0, "at once", "at once"], "rev-vdW-DF2": ["at once", "at once", "at once", "at once"], "optB88-vdW": [11.4, 12.4, 13.0, "at once"], "HSE06-D3(BJ)": [9.7, 11.0, 11.9, 12.5]}}, "log10_share_of_sites_taken_if_it_did_not_react": {"r²SCAN+rVV10": [-7.9, -8.8, -9.3, -9.7], "rev-vdW-DF2": [-9.0, -9.6, -10.1, -10.4], "optB88-vdW": [-7.1, -8.2, -8.9, -9.3], "HSE06-D3(BJ)": [-5.5, -6.8, -7.7, -8.3], "spread": [3.5, 2.8, 2.4, 2.1]}}, "reactions": [{"equation": "Ge–H* + MoO₂Cl₂ → Ge–Cl* + MoHO₂Cl", "vibrations": "calculated", "over_its_transition_state_from_the_bound_molecule": {"log10_prefactor_per_second_at_250_C": 12.2, "arrhenius_activation_energy_eV_at_250_C": {"r²SCAN+rVV10": 0.87, "rev-vdW-DF2": 0.74, "optB88-vdW": 0.76, "HSE06-D3(BJ)": 0.82}, "log10_rate_constant_per_second": {"r²SCAN+rVV10": [1.9, 3.8, 5.2, 6.2], "rev-vdW-DF2": [3.4, 5.0, 6.2, 7.0], "optB88-vdW": [3.2, 4.9, 6.1, 6.9], "HSE06-D3(BJ)": [2.5, 4.3, 5.6, 6.5], "spread": [1.5, 1.2, 1.0, 0.8]}}, "log10_reverse_rate_constant_per_second": {"r²SCAN+rVV10": [9.6, 10.1, 10.5, 10.7], "rev-vdW-DF2": [10.4, 10.7, 11.0, 11.1], "optB88-vdW": [10.2, 10.6, 10.9, 11.0], "HSE06-D3(BJ)": [8.9, 9.6, 10.0, 10.3], "spread": [1.5, 1.1, 1.0, 0.8]}, "desorption_of_its_by_product": {"log10_rate_constant_per_second": {"r²SCAN+rVV10": [12.4, "at once", "at once", "at once"], "rev-vdW-DF2": ["at once", "at once", "at once", "at once"], "optB88-vdW": [12.3, "at once", "at once", "at once"], "HSE06-D3(BJ)": [10.4, 11.7, 12.6, "at once"]}}, "log10_chance_that_a_colliding_molecule_reacts_before_it_leaves": {"r²SCAN+rVV10": [-10.2, -9.1, -8.3, -7.7], "rev-vdW-DF2": [-9.9, -8.8, -8.1, -7.5], "optB88-vdW": [-8.2, -7.5, -6.9, -6.5], "HSE06-D3(BJ)": [-7.3, -6.7, -6.3, -6.0], "spread": [2.9, 2.4, 2.0, 1.7]}, "log10_rate_per_site_per_second_if_it_were_the_only_reaction": {"r²SCAN+rVV10": [-6.0, -4.9, -4.2, -3.6], "rev-vdW-DF2": [-5.6, -4.6, -3.9, -3.4], "optB88-vdW": [-4.0, -3.3, -2.8, -2.4], "HSE06-D3(BJ)": [-3.0, -2.5, -2.1, -1.8], "spread": [3.0, 2.4, 2.1, 1.8]}}, {"equation": "Ge–H* + MoO₂Cl₂ → Ge–(MoO₂Cl₂·H)*", "note": "By r²SCAN+rVV10 at 150 °C its product mostly falls back, so its rate rests on the assumed further step, and would be higher if that is quicker.", "vibrations": "calculated and estimated", "over_its_transition_state_from_the_bound_molecule": {"log10_prefactor_per_second_at_250_C": 12.2, "log10_rate_constant_per_second": {"r²SCAN+rVV10": [2.9, 4.6, 5.9, 6.7], "rev-vdW-DF2": [4.0, 5.5, 6.6, 7.4], "optB88-vdW": [3.8, 5.4, 6.5, 7.3], "HSE06-D3(BJ)": [3.0, 4.8, 6.0, 6.8], "spread": [1.1, 0.9, 0.7, 0.7]}}, "log10_rate_per_site_per_second_if_it_were_the_only_reaction": {"r²SCAN+rVV10": [-11.3, -11.7, -12.0, -12.2], "rev-vdW-DF2": [-12.2, -12.4, -12.6, -12.7], "optB88-vdW": [-10.5, -11.1, -11.4, -11.7], "HSE06-D3(BJ)": [-8.4, -9.4, -10.0, -10.5], "spread": [3.8, 3.0, 2.6, 2.2]}}, {"equation": "Ge–H* + MoO₂Cl₂ → Ge–MoO₂Cl* + HCl", "vibrations": "calculated and estimated", "over_its_transition_state_from_the_bound_molecule": {"log10_prefactor_per_second_at_250_C": 12.8, "log10_rate_constant_per_second": {"r²SCAN+rVV10": [0.2, 2.6, 4.2, 5.4], "rev-vdW-DF2": [0.9, 3.2, 4.7, 5.8], "optB88-vdW": [0.2, 2.6, 4.3, 5.4], "HSE06-D3(BJ)": [0.8, 3.1, 4.6, 5.8], "spread": [0.7, 0.6, 0.5, 0.4]}}, "log10_rate_per_site_per_second_if_it_were_the_only_reaction": {"r²SCAN+rVV10": [-7.6, -6.1, -5.1, -4.3], "rev-vdW-DF2": [-8.0, -6.5, -5.4, -4.5], "optB88-vdW": [-6.9, -5.5, -4.6, -3.9], "HSE06-D3(BJ)": [-4.7, -3.8, -3.1, -2.6], "spread": [3.3, 2.7, 2.3, 1.9]}}, {"equation": "MoO₂Cl₂ → MoO₂Cl₂*, with new covalent bonds", "note": "By r²SCAN+rVV10 at 350 °C its product mostly falls back, so its rate rests on the assumed further step, and would be higher if that is quicker.", "vibrations": "calculated and estimated", "over_its_transition_state_from_the_bound_molecule": {"log10_prefactor_per_second_at_250_C": 12.2, "log10_rate_constant_per_second": {"r²SCAN+rVV10": [-4.4, -1.2, 0.9, 2.5], "rev-vdW-DF2": [-2.8, 0.1, 2.0, 3.4], "optB88-vdW": [-2.7, 0.2, 2.1, 3.5], "HSE06-D3(BJ)": [-4.7, -1.4, 0.7, 2.3], "spread": [2.0, 1.6, 1.4, 1.2]}}, "log10_rate_per_site_per_second_if_it_were_the_only_reaction": {"r²SCAN+rVV10": [-12.3, -10.1, -10.0, -10.4], "rev-vdW-DF2": [-11.7, -10.5, -10.9, -11.2], "optB88-vdW": [-9.8, -8.8, -9.5, -10.0], "HSE06-D3(BJ)": [-10.1, -8.3, -8.0, -8.7], "spread": [2.5, 2.2, 2.9, 2.5]}}, {"equation": "MoO₂Cl₂ → MoO₂Cl* + Cl*", "note": "An approximate top stands in for its transition state, so its rate is rough. By r²SCAN+rVV10 at 150 °C its product mostly falls back, so its rate rests on the assumed further step, and would be higher if that is quicker.", "vibrations": "calculated and estimated", "over_its_transition_state_from_the_bound_molecule": {"log10_prefactor_per_second_at_250_C": 12.9, "log10_rate_constant_per_second": {"r²SCAN+rVV10": [-3.7, -0.5, 1.6, 3.2], "rev-vdW-DF2": [-1.4, 1.3, 3.2, 4.5], "optB88-vdW": [-1.3, 1.4, 3.3, 4.6], "HSE06-D3(BJ)": [-4.3, -1.0, 1.2, 2.8], "spread": [3.0, 2.4, 2.1, 1.8]}}, "log10_rate_per_site_per_second_if_it_were_the_only_reaction": {"r²SCAN+rVV10": [-15.0, -14.7, -14.5, -14.3], "rev-vdW-DF2": [-15.5, -15.1, -14.9, -14.6], "optB88-vdW": [-13.5, -13.5, -13.5, -13.4], "HSE06-D3(BJ)": [-11.7, -12.1, -12.3, -12.4], "spread": [3.8, 3.0, 2.6, 2.2]}}]}, "run_times": ["placing of the adsorbate's starts, by geometry alone: 3 s on 4 vCPUs (Intel Xeon).", "relaxations with a learned potential, and not DFT, 2 runs (85 atoms): 1 to 24 s each on one shared H100.", "anneals by molecular dynamics, and relaxations with a learned potential, and not DFT, 6 runs (80 to 85 atoms): 24 to 79 s each on one shared H100.", "search for poses with the learned potential PET-MAD-S 1.6.0 and D3 (85 atoms): 668 s on 16 vCPUs (Intel Xeon).", "r²SCAN+rVV10 relaxation, with the learned potential PET-MAD choosing the steps, 18 runs (80 to 85 atoms): 57 to 631 s each on 16 vCPUs (AMD EPYC, Intel Xeon).", "r²SCAN+rVV10 single point, with a search for lower electronic states, 33 runs (80 to 85 atoms): 110 to 1,765 s each on 16 vCPUs (AMD EPYC, Intel Xeon).", "r²SCAN+rVV10 relaxation of a molecule in the DFT code, with the learned potential PET-MAD choosing the steps, 3 runs (2 to 5 atoms): 14 to 44 s each on 8 vCPUs (AMD EPYC, Intel Xeon).", "r²SCAN+rVV10 single point of a molecule in the DFT code, with a search for lower electronic states, 3 runs (2 to 5 atoms): 33 to 96 s each on 8 vCPUs (AMD EPYC, Intel Xeon).", "search for the step's paths with the learned potential PET-MAD and D3(BJ), 4 runs (85 atoms): 1,016 to 3,727 s each on 16 vCPUs (AMD EPYC, Intel Xeon).", "first guesses at the step's saddles with the learned potential PET-MAD and D3(BJ), 4 runs (85 atoms): 145 to 239 s each on 16 vCPUs (AMD EPYC, Intel Xeon).", "searches for saddles and their ends with a learned potential, and not DFT, 12 runs (85 atoms): 17 to 214 s each on one shared H100.", "turning groups about their bonds, with no energies, 4 runs: 2 to 3 s each on 4 vCPUs (AMD EPYC).", "checks of the proposed structures with the learned potential PET-MAD and D3(BJ), 4 runs (85 atoms): 82 to 148 s each on 8 vCPUs (AMD EPYC, Intel Xeon).", "r²SCAN+rVV10 search for saddles and their ends in the DFT code, with the learned potential PET-MAD choosing the steps, 6 runs (85 atoms): 1,634 to 4,995 s each on 32 vCPUs (AMD EPYC, Intel Xeon).", "rev-vdW-DF2 single point of a molecule in the DFT code, with a search for lower electronic states, 3 runs (2 to 5 atoms): 16 to 32 s each on 8 vCPUs (AMD EPYC, Intel Xeon).", "optB88-vdW single point of a molecule in the DFT code, with a search for lower electronic states, 3 runs (2 to 5 atoms): 15 to 31 s each on 8 vCPUs (AMD EPYC, Intel Xeon).", "HSE06-D3(BJ) single point of a molecule in the DFT code, with a search for lower electronic states, 3 runs (2 to 5 atoms): 20 to 31 s each on 8 vCPUs (AMD EPYC, Intel Xeon).", "rev-vdW-DF2 single point, with a search for lower electronic states, 5 runs (80 to 85 atoms): 160 to 489 s each on 16 vCPUs (AMD EPYC, Intel Xeon).", "optB88-vdW single point, with a search for lower electronic states, 5 runs (80 to 85 atoms): 107 to 258 s each on 16 vCPUs (AMD EPYC, Intel Xeon).", "HSE06-D3(BJ) single point, with a search for lower electronic states, 5 runs (80 to 85 atoms): 697 to 2,353 s each on 16 vCPUs (AMD EPYC, Intel Xeon).", "rev-vdW-DF2 single points on 3 structures in the DFT code, with a search for lower electronic states, 3 runs (85 atoms): 706 to 1,990 s each on 16 vCPUs (AMD EPYC, Intel Xeon).", "optB88-vdW single points on 3 structures in the DFT code, with a search for lower electronic states, 3 runs (85 atoms): 843 to 1,771 s each on 16 vCPUs (Intel Xeon).", "HSE06-D3(BJ) single points on 3 structures in the DFT code, with a search for lower electronic states, 2 runs (85 atoms): 2,174 to 2,966 s each on 16 vCPUs (AMD EPYC, Intel Xeon).", "rev-vdW-DF2 single points on 4 structures in the DFT code, with a search for lower electronic states, 2 runs (85 atoms): 716 to 850 s each on 16 vCPUs (AMD EPYC, Intel Xeon).", "optB88-vdW single points on 4 structures in the DFT code, with a search for lower electronic states, 2 runs (85 atoms): 434 to 2,441 s each on 16 vCPUs (AMD EPYC, Intel Xeon).", "HSE06-D3(BJ) single points on 4 structures in the DFT code, with a search for lower electronic states, 2 runs (85 atoms): 2,860 to 7,728 s each on 16 vCPUs (AMD EPYC, Intel Xeon).", "HSE06-D3(BJ) single points on 3 structures in the DFT code, with a search for lower electronic states (85 atoms): 2,821 s on 32 vCPUs (Intel Xeon).", "r²SCAN+rVV10 force constants by finite differences in the DFT code, 9 runs (80 to 85 atoms): 160 to 2,600 s each on 16 vCPUs (AMD EPYC, Intel Xeon).", "r²SCAN+rVV10 force constants by finite differences in the DFT code, 2 runs (5 atoms): 125 to 143 s each on 8 vCPUs (AMD EPYC).", "single points of a molecule or a capped cluster in HSE06-D3(BJ), ωB97M-V, r²SCAN+rVV10, in a triple-zeta basis, in the DFT code, 12 runs (2 to 19 atoms): 6 to 85 s each on 8 vCPUs (AMD EPYC, Intel Xeon).", "CCSD(T) of a molecule or a capped cluster in a triple-zeta basis, with MP2 in a quadruple-zeta one, in the DFT code, 3 runs (5 to 14 atoms): 24 to 133 s each on 16 vCPUs (AMD EPYC, Intel Xeon).", "CCSD(T) of a molecule or a capped cluster in a triple-zeta basis, with MP2 in a quadruple-zeta one, in the DFT code, 7 runs (17 to 19 atoms): 91 to 236 s each on 32 vCPUs (AMD EPYC, Intel Xeon).", "CCSD(T) of a molecule or a capped cluster in a triple-zeta basis, with MP2 in a quadruple-zeta one, in the DFT code, 2 runs (2 to 5 atoms): 4 to 46 s each on 8 vCPUs (AMD EPYC, Intel Xeon)."]}